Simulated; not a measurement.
{"formula": "Ca3Pt2Sb3", "space_group": "Cmcm", "property": "Bader charges", "method": {"name": "r²SCAN, with Bader's analysis of the density", "program": "our DFT code", "known_error": "In our tests on over 100 crystals, our DFT code's and VASP's mean charges of an element differed by 0.01 e in the median, and by about 0.3 e at most, in perchlorates, where our DFT code's match a calculation with all the electrons."}, "notes": ["Sites are numbered by element in the order of the structure's list, and are given only where an element's atoms differ by 0.05 e or more.", "A Bader charge is not an oxidation state: in a salt it's usually smaller, and in an alloy it also counts how the atoms share the space.", "Our own script averages the atoms' charges, and gives any maximum of the density on a bond between two like atoms of a non-metal or metalloid to those atoms.", "Electrons between the atoms, as in an electride, count as an atom's unless the density has a maximum there.", "The values leave out spin–orbit coupling."], "structure": {"cell": {"a": 4.615, "b": 11.014, "c": 15.298}, "sites": [["Ca", "4c", 0, 0.1343, 0.25], ["Ca", "8f", 0, 0.4126, 0.1111], ["Pt", "8f", 0, 0.3035, 0.6027], ["Sb", "4c", 0, 0.8362, 0.25], ["Sb", "8f", 0, 0.1269, 0.0338]], "relaxed_in": "r²SCAN", "starting_structure": "a calculated one from the Alexandria database"}, "values": {"mean_charges_e": {"Ca": 1.4, "Pt": -1.35, "Sb": -0.51}, "charges_of_unlike_sites_e": {"Sb1": -1.11, "Sb2": -0.21}, "mean_basin_volumes_Å3": {"Ca": 14.4, "Pt": 29.0, "Sb": 31.0}}, "ground_state": {"method": "r²SCAN", "program": "our DFT code", "energy_above_hull_meV_per_atom": 25, "magnetic_order": "none"}, "run_times": {"this_property": ["Our DFT code, r²SCAN single point with Bader charges (16 atoms, 288 k-points): 28 s on 16 vCPUs (AMD EPYC)."]}}